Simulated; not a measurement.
{"material": "amorphous SiO₂/largely crystalline HfO₂ with an oxide layer of 75% Zr and 25% Ta", "family": "dipole layers between amorphous silica and largely crystalline hafnia", "design": {"dopant": "Zr", "codopant": "Ta", "share": 25}, "added_cations_1e14_per_cm2": {"Ta": 1.81, "Zr": 5.44}, "method": "Learned potentials made this structure. NEP89 quenched the two films, and PET-MAD relaxed them, and then, with every mass set to 25 u, melted the middle of the stack at 5000 K, held it at 3200 K for 4.5 ps, cooled it to 1400 K in 9 ps and then to 100 K, and relaxed it. r²SCAN at 500 eV (PAW, Γ point, dipole correction) then relaxed it for up to 12 steps, towards 0.12 eV/Å. Atoms tagged 0 stayed where the potentials put them, and those tagged 2 moved as one body. The undoped stacks' and crystalline oxides' values were calculated beforehand in the DFT code, with the same PAW files. A threshold shift is the vacuum step of a blank, which is the same stack with a layer of HfO₂, less this stack's.", "check_against_measurements": "This method missed its check: for six elements, differences between mean shifts were 0.32 V off, where 0.25 was allowed and predicting no change gives 0.44. That supports a large change's direction, and not its size. The other quantities are unchecked. No measured shift was compared for Zr.", "limits": "There is no silicon channel, gate metal or fixed charge, and the layer was put at the interface by hand. The potentials have no explicit long-range electrostatics. PET-MAD's energies favour large dipoles more than r²SCAN's do, so it probably exaggerates differences between layers. The slab's free faces can set its gap. The melt's height is fixed by an assumed volume for each oxide, which the added thickness mostly repeats.", "note": "This is one small glass. Its step scatters from glass to glass by 0.6 to 1.2 V, depending on the layer, so only the mean of many is a prediction. A state's shares are as the DFT code divides it among the atoms, and another division would give other shares.", "zero_of_the_shifts": "The blank only adds HfO₂ to HfO₂, which should shift nothing, yet its vacuum step lies 0.26 ± 0.05 V from that of the stack with no layer, for an unknown cause. So the zero of these shifts is unsure by about that much, and those from the blank were mostly more negative than the measured ones. This layer's mean shift is negative from the blank and positive from the stack with no layer, so the calculation doesn't show which way it moves a threshold.", "threshold_shift_of_all_cells_V": {"mean": -0.126, "standard_error": 0.059, "cells": 127, "mean_from_the_stack_with_no_layer": 0.139}, "r2SCAN": {"vacuum_step_hafnia_less_silica_eV": -0.457, "slab_gap_eV": 3.512, "highest_filled_state_shares": {"O": 0.95, "Si": 0.0, "Hf": 0.05, "Zr": 0.0, "Ta": 0.0}, "lowest_empty_state_shares": {"O": 0.33, "Si": 0.01, "Hf": 0.04, "Zr": 0.28, "Ta": 0.34}, "threshold_shift_V": -0.971, "largest_force_left_eV_per_angstrom": 0.1, "dopants": {"Ta": {"effective_coordination_number": 5.14, "oxygen_bond_angstrom": 1.951, "share_of_its_oxygens_on_Si": 0.27, "share_of_its_oxygens_on_Hf": 0.64}, "Zr": {"effective_coordination_number": 4.75, "oxygen_bond_angstrom": 2.036, "share_of_its_oxygens_on_Si": 0.38, "share_of_its_oxygens_on_Hf": 0.54}}, "Si_O_Si_bridges": 42, "oxygens_on_one_Si": 12, "O_O_bonds": 0}, "structure_from_the_learned_potentials": {"cell_angstrom": [10.5, 10.5, 29.0], "elements": "O Si Si Si O O O Si O O O Si Si O Si O Si Si Si O Si O O Si O O O Si Si O O O O O Si O O Si O O Si O O O O Si O O Si O O O O Si O Si O O O Si Si O O Si O O O O O O O O O O O O O O O Hf O O O Hf O O O Hf O O Hf O Hf O O O O Hf O O O Hf O O Hf O O Hf Hf Hf O O O Hf O Hf O O O O O Hf Hf Hf Hf O O O Hf Hf O O Hf O O O Hf Hf Hf O Hf O O O Zr O O O O Zr O O Zr O O O O O Ta O Zr O O O O Zr Zr Ta O", "tags": "0011110000011011100100011010011000111010011111001101010011111000110111101221211111121212122121112112222112212112212122121212211112221222112122211111111111111111111111111", "positions_angstrom": [[3.377, 3.662, 5.732], [4.443, 4.417, 6.716], [7.198, 6.496, 8.968], [9.512, 2.689, 16.263], [7.6, 7.739, 12.486], [0.421, 6.257, 11.735], [4.053, 10.207, 8.18], [3.452, 9.07, 7.177], [10.32, 10.194, 5.545], [0.429, 7.787, 6.828], [9.6, 4.135, 7.043], [3.682, 8.674, 11.732], [4.616, 10.499, 9.649], [0.727, 4.237, 5.088], [5.392, 3.358, 12.368], [1.571, 1.53, 12.214], [0.652, 7.748, 11.16], [1.226, 7.245, 8.177], [0.24, 4.218, 8.162], [5.521, 4.99, 12.614], [5.361, 7.169, 6.66], [0.87, 9.965, 8.0], [9.397, 2.346, 5.054], [8.249, 8.551, 11.253], [0.858, 1.271, 9.777], [4.699, 8.564, 6.273], [7.94, 2.391, 10.423], [9.644, 3.925, 5.456], [10.428, 0.563, 8.675], [2.085, 8.41, 11.623], [8.946, 0.218, 9.257], [4.219, 6.012, 6.593], [7.773, 5.666, 7.687], [6.551, 6.678, 5.668], [2.12, 1.719, 10.69], [5.173, 3.213, 10.728], [9.879, 3.94, 9.52], [0.819, 9.331, 6.5], [2.066, 1.795, 14.896], [2.749, 7.837, 8.015], [1.814, 3.294, 5.934], [7.916, 7.692, 9.858], [7.883, 2.914, 16.25], [4.011, 2.827, 13.024], [6.576, 2.64, 13.201], [4.194, 5.817, 12.134], [6.019, 4.172, 6.323], [0.948, 5.666, 8.273], [7.672, 0.775, 10.139], [6.129, 0.617, 9.572], [9.992, 1.498, 7.422], [9.875, 8.679, 11.568], [1.41, 1.772, 5.524], [3.962, 3.961, 9.88], [2.364, 9.515, 6.049], [7.235, 5.285, 6.178], [4.008, 9.832, 12.839], [4.525, 9.072, 10.423], [0.635, 7.788, 9.563], [8.465, 3.978, 10.377], [10.106, 5.191, 12.677], [4.112, 3.984, 8.24], [5.928, 7.349, 8.188], [10.37, 1.303, 5.84], [7.324, 5.116, 9.944], [3.487, 0.897, 10.397], [1.483, 3.366, 7.532], [7.715, 10.11, 11.302], [4.471, 7.39, 12.319], [7.516, 5.519, 15.617], [3.9, 5.465, 10.55], [8.346, 4.826, 5.061], [0.793, 5.263, 17.679], [3.32, 5.225, 22.128], [10.319, 10.474, 22.125], [8.449, 1.308, 20.187], [6.819, 7.752, 21.938], [1.273, 6.905, 15.871], [9.686, 1.626, 15.007], [3.136, 7.326, 19.817], [3.502, 2.436, 18.338], [2.552, 9.167, 19.717], [5.085, 9.672, 18.259], [10.32, 3.751, 23.514], [7.854, 9.074, 19.408], [8.568, 2.457, 23.885], [9.051, 3.881, 19.725], [1.57, 1.087, 22.408], [2.676, 0.27, 17.216], [5.069, 7.709, 23.893], [3.32, 3.749, 23.51], [4.834, 0.773, 15.379], [5.071, 1.086, 22.408], [0.114, 9.247, 17.52], [1.406, 6.507, 20.334], [7.615, 10.499, 17.169], [3.318, 2.498, 21.924], [5.033, 8.012, 16.965], [5.066, 0.84, 20.244], [1.573, 4.897, 23.944], [3.32, 10.471, 22.122], [8.57, 6.343, 22.425], [1.569, 2.457, 23.878], [6.56, 2.346, 18.481], [8.678, 8.839, 17.485], [8.57, 10.154, 23.942], [10.32, 5.227, 22.132], [7.003, 7.189, 19.66], [10.319, 9.006, 23.52], [1.768, 9.051, 16.495], [5.086, 6.914, 20.224], [5.07, 2.456, 23.88], [10.312, 2.502, 21.927], [6.953, 3.464, 20.002], [5.07, 4.896, 23.943], [10.325, 5.484, 19.511], [10.311, 7.754, 21.939], [8.567, 7.71, 23.9], [1.724, 1.33, 20.164], [6.818, 2.5, 21.925], [5.063, 3.901, 20.418], [8.569, 1.09, 22.41], [6.784, 0.36, 19.013], [5.072, 6.338, 22.421], [6.821, 3.749, 23.513], [4.821, 5.927, 16.679], [3.075, 7.64, 17.692], [8.66, 6.403, 20.37], [3.501, 2.05, 16.371], [3.32, 9.005, 23.517], [6.822, 5.225, 22.13], [1.571, 10.152, 23.939], [10.311, 2.254, 19.686], [5.069, 10.152, 23.939], [1.567, 7.71, 23.892], [8.572, 4.898, 23.946], [3.191, 3.524, 19.993], [3.364, 0.312, 19.211], [6.82, 9.004, 23.519], [1.11, 3.867, 19.918], [1.57, 6.34, 22.422], [6.821, 10.472, 22.125], [3.317, 7.75, 21.936], [9.006, 7.852, 15.646], [2.384, 3.666, 13.769], [6.853, 7.59, 17.655], [9.364, 6.651, 17.866], [8.87, 4.511, 11.862], [5.309, 3.058, 15.999], [7.722, 7.066, 14.356], [10.057, 4.17, 15.84], [0.544, 3.973, 13.139], [2.712, 5.622, 17.021], [6.836, 5.158, 18.784], [6.807, 10.466, 14.106], [2.794, 3.991, 15.79], [6.069, 8.125, 15.081], [3.232, 5.283, 18.898], [5.108, 9.69, 14.357], [2.539, 3.255, 10.308], [0.686, 0.824, 13.934], [9.578, 6.02, 13.989], [2.974, 5.436, 13.104], [10.144, 2.193, 17.665], [1.1, 9.636, 14.709], [6.394, 4.566, 16.916], [6.704, 1.793, 15.006], [10.09, 6.05, 16.193], [3.78, 8.89, 15.549]]}, "structure_after_r2SCAN": {"cell_angstrom": [10.5, 10.5, 29.0], "elements": "O Si Si Si O O O Si O O O Si Si O Si O Si Si Si O Si O O Si O O O Si Si O O O O O Si O O Si O O Si O O O O Si O O Si O O O O Si O Si O O O Si Si O O Si O O O O O O O O O O O O O O O Hf O O O Hf O O O Hf O O Hf O Hf O O O O Hf O O O Hf O O Hf O O Hf Hf Hf O O O Hf O Hf O O O O O Hf Hf Hf Hf O O O Hf Hf O O Hf O O O Hf Hf Hf O Hf O O O Zr O O O O Zr O O Zr O O O O O Ta O Zr O O O O Zr Zr Ta O", "tags": "0011110000011011100100011010011000111010011111001101010011111000110111101221211111121212122121112112222112212112212122121212211112221222112122211111111111111111111111111", "positions_angstrom": [[3.377, 3.662, 5.732], [4.443, 4.417, 6.716], [7.182, 6.488, 8.956], [9.341, 2.521, 16.111], [7.478, 7.695, 12.373], [0.308, 6.209, 11.645], [4.053, 10.207, 8.18], [3.452, 9.07, 7.177], [10.32, 10.194, 5.545], [0.429, 7.787, 6.828], [9.6, 4.135, 7.043], [3.581, 8.613, 11.682], [4.59, 10.465, 9.659], [0.727, 4.237, 5.088], [5.39, 3.298, 12.374], [1.565, 1.589, 12.194], [0.555, 7.706, 11.116], [1.226, 7.245, 8.177], [0.24, 4.218, 8.162], [5.478, 4.943, 12.65], [5.361, 7.169, 6.66], [0.87, 9.965, 8.0], [9.397, 2.346, 5.054], [8.19, 8.528, 11.209], [0.846, 1.276, 9.777], [4.699, 8.564, 6.273], [7.899, 2.366, 10.348], [9.644, 3.925, 5.456], [10.428, 0.563, 8.675], [1.996, 8.335, 11.557], [8.942, 0.204, 9.238], [4.219, 6.012, 6.593], [7.773, 5.666, 7.687], [6.551, 6.678, 5.668], [2.12, 1.725, 10.674], [5.186, 3.208, 10.719], [9.848, 3.939, 9.501], [0.819, 9.331, 6.5], [1.9, 1.602, 14.784], [2.749, 7.837, 8.015], [1.814, 3.294, 5.934], [7.934, 7.681, 9.799], [7.716, 2.73, 16.179], [4.012, 2.71, 12.97], [6.567, 2.554, 13.183], [4.131, 5.749, 12.159], [6.019, 4.172, 6.323], [0.948, 5.666, 8.273], [7.644, 0.753, 10.092], [6.096, 0.584, 9.552], [9.992, 1.498, 7.422], [9.808, 8.661, 11.552], [1.41, 1.772, 5.524], [3.98, 3.957, 9.88], [2.364, 9.515, 6.049], [7.235, 5.285, 6.178], [3.806, 9.807, 12.755], [4.476, 9.022, 10.404], [0.557, 7.796, 9.52], [8.405, 3.953, 10.316], [10.016, 5.132, 12.597], [4.112, 3.984, 8.24], [5.928, 7.349, 8.188], [10.37, 1.303, 5.84], [7.26, 5.103, 9.91], [3.467, 0.874, 10.39], [1.483, 3.366, 7.532], [7.674, 10.088, 11.25], [4.352, 7.345, 12.342], [7.391, 5.336, 15.451], [3.91, 5.456, 10.547], [8.346, 4.826, 5.061], [0.567, 5.06, 17.502], [3.063, 4.941, 21.926], [10.061, 10.19, 21.923], [8.226, 1.023, 19.992], [6.561, 7.468, 21.735], [1.051, 6.726, 15.707], [9.506, 1.455, 14.854], [2.885, 7.079, 19.624], [3.274, 2.191, 18.216], [2.257, 8.902, 19.468], [4.851, 9.411, 18.103], [10.062, 3.467, 23.311], [7.612, 8.818, 19.235], [8.31, 2.173, 23.683], [8.808, 3.62, 19.518], [1.312, 0.803, 22.205], [2.474, 0.052, 17.049], [4.811, 7.425, 23.691], [3.063, 3.465, 23.308], [4.68, 0.561, 15.322], [4.814, 0.802, 22.205], [-0.101, 9.053, 17.339], [1.165, 6.242, 20.137], [7.376, 10.282, 17.002], [3.06, 2.214, 21.722], [4.82, 7.791, 16.797], [4.807, 0.56, 20.077], [1.316, 4.613, 23.742], [3.062, 10.187, 21.92], [8.312, 6.059, 22.222], [1.311, 2.173, 23.676], [6.299, 2.062, 18.354], [8.464, 8.635, 17.339], [8.312, 9.87, 23.739], [10.063, 4.943, 21.93], [6.756, 6.934, 19.474], [10.061, 8.722, 23.318], [1.567, 8.845, 16.35], [4.834, 6.675, 20.006], [4.812, 2.172, 23.677], [10.054, 2.218, 21.724], [6.712, 3.22, 19.823], [4.812, 4.612, 23.741], [10.079, 5.231, 19.336], [10.053, 7.47, 21.736], [8.309, 7.426, 23.697], [1.44, 1.036, 19.978], [6.561, 2.216, 21.723], [4.828, 3.687, 20.258], [8.311, 0.806, 22.208], [6.529, 0.099, 18.873], [4.814, 6.054, 22.219], [6.563, 3.465, 23.31], [4.595, 5.72, 16.456], [2.861, 7.408, 17.498], [8.396, 6.119, 20.176], [3.325, 1.853, 16.26], [3.062, 8.721, 23.314], [6.564, 4.941, 21.927], [1.313, 9.868, 23.736], [10.077, 1.99, 19.507], [4.811, 9.868, 23.737], [1.309, 7.426, 23.689], [8.314, 4.614, 23.743], [2.958, 3.328, 19.829], [3.092, 0.063, 19.056], [6.562, 8.72, 23.317], [0.87, 3.613, 19.74], [1.312, 6.056, 22.219], [6.563, 10.188, 21.923], [3.06, 7.466, 21.734], [8.773, 7.684, 15.509], [2.283, 3.446, 13.604], [6.634, 7.336, 17.466], [9.141, 6.461, 17.716], [8.767, 4.458, 11.809], [5.142, 2.867, 15.875], [7.521, 6.895, 14.207], [9.859, 3.992, 15.648], [0.463, 3.93, 13.036], [2.479, 5.416, 16.821], [6.592, 4.909, 18.599], [6.617, 10.309, 13.957], [2.62, 3.766, 15.642], [5.901, 7.962, 14.948], [2.998, 5.052, 18.694], [4.924, 9.522, 14.244], [2.55, 3.253, 10.292], [0.526, 0.667, 13.808], [9.447, 5.948, 13.883], [2.9, 5.278, 13.057], [9.997, 1.988, 17.48], [0.909, 9.479, 14.567], [6.19, 4.428, 16.715], [6.556, 1.574, 14.959], [9.869, 5.869, 16.039], [3.578, 8.676, 15.375]]}, "run_times": ["melt and quench of 2 cells with the learned potential PET-MAD, 64 runs (169 atoms): 3,575 to 5,745 s each on 4 vCPUs (AMD EPYC).", "r²SCAN relaxation, 128 runs (169 atoms): 101 to 1,097 s each on 16 vCPUs (AMD EPYC, Intel Xeon).", "HSE06 single point, 4 runs (169 atoms): 649 to 826 s each on 16 vCPUs (AMD EPYC, Intel Xeon)."]}